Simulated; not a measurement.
{"formula": "Bi2Te3", "space_group": "R-3m", "property": "the elastic constants, and the bulk, shear and Young's moduli", "method": {"name": "small strains, starting from the crystal as relaxed in BLYP", "program": "our DFT code", "run_in": "BLYP", "as_run": ["Our DFT code strained the relaxed crystal, in BLYP."], "by_quantity": ["elastic constant C₁₁, elastic constant C₁₂, elastic constant C₁₃, elastic constant C₃₃, elastic constant C₄₄, elastic constant C₆₆: BLYP; from a calculation that gave no moduli"], "in_general": "The cell is strained slightly along each independent direction, its atoms are relaxed, and the elastic constants are read from the stresses, in the ground state's own method and magnetic order. The moduli are Hill's means for a dense polycrystal at 0 K. They say how a perfect crystal gives at first, and nothing of when it yields or breaks. Our DFT code, VASP or ABINIT gives the forces and stresses, and our own scripts fit the constants to them. Outside our DFT code they also relax the atoms, and they correct VASP's stress for its cutoff."}, "notes": ["Our DFT code strained the relaxed crystal, in BLYP."], "caution": "Some of these results are doubtful; see the notes after them.", "values": {"bulk_modulus_in_GPa": null, "shear_modulus_in_GPa": null, "Young's_modulus_in_GPa": null}, "structure": {"cell": {"a": 4.562, "c": 49.289}, "sites": [["Bi", "6c", 0, 0, 0.3762], ["Te", "3a", 0, 0, 0], ["Te", "6c", 0, 0, 0.2558]], "relaxed_in": "BLYP", "starting_structure": "a measured one from the Crystallography Open Database"}, "notes_on_the_results": {"notes": ["Elastic constants in GPa (atoms relaxed under strains of about 1%, x along a and y in the plane of a and b): C₁₁ = 30.9, C₁₂ = 6.6, C₁₃ = 0.0, C₃₃ = 0.3, C₄₄ = 0.3, C₁₄ = −0.2.", "Hill's mean would give a bulk modulus of 4.3 GPa and a shear modulus of 3.3 GPa. Those may be far off, and don't count as results, since the strain ε₃ costs too little to tell whether the crystal is mechanically stable."], "on_the_method": {"caveats": ["Its layers, chains or molecules are all but unbound in this functional, so its volume probably depends on where the relaxation stopped."]}}, "run_times": {"this_calculation": ["Our DFT code, BLYP relaxation in a fixed cell for the elastic constants, 4 runs (5 atoms, 196 k-points): from 10 s to 27 s (both of those: 3 steps) on 16 vCPUs (Intel Xeon), summing to 78 s.", "Our DFT code, BLYP relaxation in a fixed cell for the elastic constants (5 atoms, 196 k-points, 3 steps): 16 s on 4 vCPUs (Intel Xeon).", "Our DFT code, BLYP single point for the elastic constants (5 atoms, 196 k-points): 5 s on 4 vCPUs (Intel Xeon).", "Together these used 22 vCPU-minutes."]}}